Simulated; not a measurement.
{"formula": "CuBSe2", "space_group": "Pna2_1", "property": "refractive index and optical absorption", "method": {"name": "r²SCAN by independent particles, moved to HSE06's gap, without excitons, local fields, phonons or spin–orbit coupling", "program": "dft", "known_error": "In our tests on 54 crystals with direct gaps over 1.2 eV, it missed the refractive index measured below the gap by 3% on average, while Abbe numbers were about a quarter too high, and absorption near the edge was often only half the measured."}, "notes": ["The onsets share the error of HSE06's gap. In our tests on 80 compounds of Cu or Ag, HSE06 missed the measured gap by 0.35 eV on average, and was usually too narrow.", "Coordinates of k are in the reciprocal axes of the conventional cell.", "The remaining notes are on the crystal's structure and ground state.", "r²SCAN puts Cu's and Ag's filled d levels too high, so such a compound's gap is typically 0.6 to 1.1 eV too narrow, and can close."], "values": {"refractive_index_at_long_wavelengths": 2.79, "electronic_permittivity": 7.8, "refractive_index_at_589_nm": 3.0, "refractive_index_at_589_nm_by_polarisation": {"along a": 3.01, "along b": 2.93, "along c": 3.04}, "birefringence_at_long_wavelengths": 0.075, "birefringence_at_589_nm": 0.106, "abbe_number": 11, "onset_of_direct_absorption_at_1_per_μm_eV": 3.23, "onset_above_band_gap_eV": 0.63, "onset_of_direct_absorption_at_10_per_μm_eV": 3.49, "direct_absorption_at_589_nm_per_μm": 0, "efficiency_of_an_ideal_solar_cell_0.5_μm_thick_by_direct_absorption_percent": 2.4}, "structure": {"cell": {"a": 6.137, "b": 7.381, "c": 5.986}, "sites": [["Cu", "4a", 0.0876, 0.1257, 0], ["B", "4a", 0.0647, 0.6266, 0.0084], ["Se", "4a", 0.0577, 0.6044, 0.6558], ["Se", "4a", 0.1072, 0.144, 0.607]], "relaxed_in": "r²SCAN", "starting_structure": "a calculated one from the Alexandria database"}, "ground_state": {"method": "r²SCAN", "program": "dft", "energy_above_hull_meV_per_atom": 44, "magnetic_order": "none"}, "notes_on_the_results": {"notes": ["Every transition is moved up by 0.79 eV, which makes the least direct gap 2.92 eV, as in HSE06. The band gap in HSE06 is 2.61 eV, and without phonons nothing is absorbed between the two.", "The transition across r²SCAN's least direct gap, at a point near k = (0, 0, 0.3), is weak: its Kane energy 2|p|²/m is 0.05 eV, as a mean over polarisations (0.00 along a, 0.14 along b and 0.00 along c). The first transition at that point whose mean Kane energy is 1 eV or more lies 0.75 eV higher.", "Direct absorption that is under 1 per μm, but can still matter in a thick piece, begins at the least direct gap of 2.92 eV.", "The polarisations' onsets lie close together: their spread, from where one reaches 1 per μm to where all do, is 0.04 eV.", "Up to 10 eV, the mean ε₂, smoothed, has peaks of 11 at 4.6 eV and 11 at 7.6 eV.", "Sunlight (AM1.5G) offers 5.0 mA/cm² above the band gap of 2.61 eV, of which a film 500 nm thick on a mirror, with no reflection at its front, absorbs 1.1 by direct transitions. With only the radiative loss of a perfect absorber with that gap, a film's efficiency would be 2.4%. With so indirect a gap a real film also absorbs with a phonon's help, as silicon does, and could be far more efficient."]}, "run_times": {"this_property": ["HSE06 single point with band energies (16 atoms, 32 k-points, bands at 4 k-points): 64 s on 16 vCPUs (AMD EPYC).", "r²SCAN single point with independent-particle optics, 2 runs (16 atoms, 72 k-points): 46 s (1 k-point for the optics, 25 empty bands) and 15 min (55 empty bands) on 4 vCPUs (AMD EPYC).", "Together these used 81 vCPU-minutes."]}}